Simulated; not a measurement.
{"formula": "PdAu6Zn2", "space_group": "C2/m", "property": "plasma frequency and Fermi velocity", "method": {"name": "r²SCAN", "program": "The DFT code and BoltzTraP2 26.3.1", "known_error": "In our tests on 28 metals, its plasma frequencies missed the measured ones by 13% in the median and were mostly too high, most of all in the magnets Fe and FeSn, at 1.7 and 2.6 times the measured."}, "notes": ["BoltzTraP2 interpolated the bands from 3033 irreducible k-points. The sums over the Fermi surface are at 300 K, without spin–orbit coupling. The plasma frequency is Drude's, unscreened. All electrons are taken to have one mean free path λ, which isn't calculated. Correlations that make electrons heavier are left out."], "structure": {"cell": {"a": 12.686, "b": 3.706, "c": 6.564, "beta": 106.06}, "sites": [["Pd", "2a", 0, 0, 0], ["Au", "4i", 0.1007, 0, 0.6533], ["Au", "4i", 0.2106, 0, 0.333], ["Au", "4i", 0.3346, 0, 0.006], ["Zn", "4i", 0.4487, 0, 0.6922]], "relaxed_in": "r²SCAN", "starting_structure": "a calculated one from the Alexandria database"}, "values": {"plasma_frequency_eV": 6.69, "rms_fermi_velocity_1e5_m_per_s": 10.3, "resistivity_times_mean_free_path_1e-16_ohm_m2": 12.2, "lowest_plasma_frequency_eV": 6.14, "highest_plasma_frequency_eV": 7.32, "resistivity_times_mean_free_path_along_best_axis_1e-16_ohm_m2": 10.6, "resistivity_times_mean_free_path_along_worst_axis_1e-16_ohm_m2": 13.9}, "ground_state": {"method": "r²SCAN", "program": "dft", "energy_above_hull_meV_per_atom": 21, "magnetic_order": "none"}, "notes_on_the_results": {"notes": ["The plasma frequency is 7.32 eV at 8° from the normal to the ab plane, 6.55 along b and 6.14 at 8° from a, with a root mean square of 6.69. On their own k-mesh, these sums have 0.26 states per eV and atom at the Fermi level.", "The resistivity times λ is 10.6 × 10⁻¹⁶ Ω m² at 4° from c, 12.6 along b and 13.9 at 4° from the normal to the bc plane, with a harmonic mean of 12.2."]}, "run_times": {"this_property": ["r²SCAN single point with band energies, 9 runs (9 atoms, 288 k-points): from 11 s (bands at 144 k-points) to 27 s (bands at 1,011 k-points) on 16 vCPUs (AMD EPYC), summing to 3.0 min.", "BoltzTraP2, band interpolation and Boltzmann transport, 4 runs (9 atoms, 4 bands): from 12 s (144 irreducible k-points) to 74 s (3,033 irreducible k-points) on 4 vCPUs (AMD EPYC), summing to 1.9 min.", "Together these used 57 vCPU-minutes."]}}